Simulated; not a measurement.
{"formula": "ZrSnSe2", "space_group": "R-3m", "property": "optical response and colour of a metal", "method": {"name": "r²SCAN+rVV10", "program": "dft", "known_error": "In our tests on 21 metals, its reflectance near 633 nm missed the measured one by 4 percentage points in the median, but by 19 to 28 in copper, TiN and AuAl₂, and in an earlier test by 38 in VN."}, "notes": ["The spectrum is that of independent particles, without local fields or spin–orbit coupling. The free electrons' damping isn't calculated, but taken as 0.1 eV. The transitions between bands are smeared by 0.1 eV, and their lifetimes, which would smooth peaks and dips, are left out.", "The lowest plasmon is taken as the first energy at which ε₁ rises through zero with an ε₂ under 2, or under 5 if that zero is sharp. The strongest peak of energy loss can lie far higher. Over 8 eV ε₁ often grazes zero, so the plasmon can be many eV wide, and another zero could have counted. Its energy hasn't been tested against measurement."], "values": {"unscreened_plasma_energy_of_free_electrons_eV": 4.9, "least_unscreened_plasma_energy_over_polarisations_eV": 3.8, "polarisation_of_plasmon_and_onset": "across c", "lowest_plasmon_eV": 17.8, "interband_onset_eV": null, "reflectance_percent": {"450 nm": 45, "550 nm": 51, "633 nm": 46, "650 nm": 44}, "permittivity_at_633_nm": {"ε1": 0.79, "ε2": 13}, "dip_in_reflectance": {"wavelength_nm": 700, "reflectance_percent": 41}, "interband_ε2": {"0.5 eV": 14, "0.75 eV": 17, "1 eV": 10, "1.25 eV": 12, "1.5 eV": 11, "2 eV": 13, "3 eV": 5.2, "5 eV": 9.8}, "colour_CIELAB": {"L*": 76, "a*": -5, "b*": 6, "C*": 8}, "sunlight_absorbed_by_an_opaque_piece_percent": 48, "daylight_through_a_10_nm_film_percent": 36, "width_of_hyperbolic_range_eV": 0.0, "absorption_of_a_small_sphere_in_water_um2_per_um3": {"400 to 700 nm": 27, "700 to 1350 nm": 9.8}, "mean_interband_ε2_from_800_to_2500_nm": 13}, "structure": {"cell": {"a": 3.647, "c": 27.534}, "sites": [["Zr", "3a", 0, 0, 0], ["Sn", "3b", 0, 0, 0.5], ["Se", "6c", 0, 0, 0.3936]], "relaxed_in": "r²SCAN+rVV10", "starting_structure": "a calculated one from the Alexandria database"}, "ground_state": {"method": "r²SCAN+rVV10", "program": "dft", "energy_above_hull_meV_per_atom": 142, "magnetic_order": "none"}, "notes_on_the_results": {"notes": ["A reflectance is a flat surface's at normal incidence, and the colour is that of its mirror reflection in daylight. They and ε are means over polarisations. The film is free-standing, and the sunlight is AM1.5G. The sphere is far smaller than the wavelength, and a value for a range is a mean over photon energy. The dip is the lowest clear local minimum from 390 to 750 nm, and its place is only rough.", "The crystal is so anisotropic that the film is calculated from the whole tensor of ε, and not from its mean. The film's value is the daylight that passes through flat grains which are much wider than the wavelength, averaged over all their orientations, for unpolarised light that falls face on. A single crystal 10 nm thick would pass 32 to 41%, depending on its orientation. A film whose grains are far smaller than its thickness would pass 37%, by Bruggeman's effective medium. We haven't tested either model of the grains against a measured film, and grains of a size between them can give a value outside both.", "The free electrons' plasma energy is 4.90 eV (5.4 across c and 3.8 along c). The plasmon is given for light polarised across c, where the crystal conducts best. That polarisation's ε₁ first rises through zero at 3.27 eV, but with an ε₂ of 4.1 that is too damped to count as a plasmon. With such a loss a zero counts only if its width is under a fifth of its energy, and this one's width is 1.56 eV. The lowest zero that is sharp, or has little loss, is the plasmon at 17.80 eV.", "Up to 8 eV, the mean ε₂ of the transitions between bands has local peaks of 17 at 0.8 eV, 13 at 2.0 eV and 10 at 4.8 eV. For light polarised across c, the ε₂ of the transitions between bands is already over 1 at 0.3 eV, the lowest energy that is looked at, so no onset is given. A clear window, in which it stays under 1 just above the plasmon, is looked for only where the plasmon lies under 5 eV.", "At 633 nm, by axis, ε is −2.9 + 17i across c and 8.2 + 5.4i along c. Depending on the polarisation, it reflects 54% across c and 29% along c, a contrast of 26 points by the unrounded values.", "Between 0.5 and 5 eV, a small sphere of it in water absorbs with its most prominent peak at 2.88 eV, where its cross-section for each volume is 48 μm² per μm³ and ε is −2.4 + 4.4i for the polarisation that absorbs most. The sphere's plasmon needs ε₁ near −3.5 and a small ε₂.", "From 1.07 eV to 3.27 eV, ε₁ is negative for one polarisation and positive for another, and that is the widest of several such stretches. But to count as hyperbolic it has to be larger in size than ε₂ in both, and no such range is 0.05 eV wide. Within that stretch it comes nearest at 2.60 eV, where ε is −4.8 + 6.1i across c and 7.7 + 7.9i along c."]}, "run_times": {"this_property": ["r²SCAN+rVV10 single point with independent-particle optics (4 atoms, 722 k-points, 361-point k-mesh for the optics, 65 bands, k·p interpolation between the k-points): 58 s on 4 vCPUs (Intel Xeon)."]}}